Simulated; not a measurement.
{"material": "amorphous SiO₂/largely crystalline HfO₂ with an oxide layer of 50% Gd and 50% Sm, at 3.6×10¹⁴ cations/cm²", "family": "thinner and thicker dipole layers between amorphous silica and largely crystalline hafnia", "design": {"dopant": "Sm", "codopant": "Gd", "share": 50, "cations": 4}, "added_cations_1e14_per_cm2": {"Gd": 1.81, "Sm": 1.81}, "method": "Learned potentials made this structure. NEP89 quenched the two films, and PET-MAD relaxed them, and then, with every mass set to 25 u, melted the middle of the stack at 5000 K, held it at 3200 K for 4.5 ps, cooled it to 1400 K in 9 ps and then to 100 K, and relaxed it. r²SCAN in VASP at 420 eV (PAW, Γ point, dipole correction) then relaxed it for up to 12 steps, towards 0.12 eV/Å. Atoms tagged 0 stayed where the potentials put them, and those tagged 2 moved as one body. A threshold shift is the vacuum step of a blank, which is the same stack with a layer of HfO₂, less this stack's. The learned potential is poor for open 4f shells, so it melted Y in place of Gd, and only the DFT relaxation tells the two apart. There Gd is trivalent, with its 4f electrons held in the core, so their levels are left out of the gap. The learned potential is poor for open 4f shells, so it melted Y in place of Sm, and only the DFT relaxation tells the two apart. There Sm is trivalent, with its 4f electrons held in the core, so their levels are left out of the gap. Our DFT code has no PAW file of Eu, Gd or Yb with 4f in the core, so VASP calculated these cells. The undoped ones are our DFT code's. The blank's layer has as many cations as this one. What HSE06 adds to the blank is taken from a blank with eight. No cell was tested for whether bonds still join the silica to the hafnia.", "check_against_measurements": "At this dose the method failed its check. With La, Al and Y, mean shifts from the blank were 0.165 V off, where predicting no shift gives 0.166, though the three came out in the measured order. From the stack with no layer, which wasn't the check's zero, they were 0.05 V off. The measured values were interpolated or scaled from other doses, and the other elements and quantities are unchecked at this one. Measured with Gd alone, in other stacks: about −0.35 V from a cap of unknown dose, though +0.11 V without the gate's silicon overlayer (Caraveo-Frescas et al., Applied Physics Letters, 2012). No measured shift was compared for Sm.", "limits": "There is no silicon channel, gate metal or fixed charge, and the layer was put at the interface by hand. The potentials have no explicit long-range electrostatics. PET-MAD's energies favour large dipoles more than r²SCAN's do, so it probably exaggerates differences between layers. The slab's free faces can set its gap. The melt's height is fixed by an assumed volume for each oxide, which the added thickness mostly repeats.", "note": "This is one small glass. Its step scatters from glass to glass by 0.6 to 1.2 V, depending on the layer, so only the mean of many is a prediction. A state's shares are of its weight inside VASP's PAW spheres, and another division would give other shares.", "caution": "Some of these results are doubtful; see the notes after them.", "zero_of_the_shifts": "The blank only adds HfO₂ to HfO₂, which should shift nothing, yet its vacuum step lies 0.21 ± 0.05 V from that of the stack with no layer, for an unknown cause. So the zero of these shifts is unsure by about that much, and those from the blank were mostly more negative than the measured ones.", "threshold_shift_of_all_cells_V": {"mean": -0.301, "standard_error": 0.076, "cells": 128, "mean_from_the_stack_with_no_layer": -0.088}, "r2SCAN": {"vacuum_step_hafnia_less_silica_eV": -1.617, "slab_gap_eV": 4.09, "highest_filled_state_shares": {"O": 0.94, "Si": 0.01, "Hf": 0.04, "Sm": 0.0, "Gd": 0.01}, "lowest_empty_state_shares": {"O": 0.18, "Si": 0.0, "Hf": 0.77, "Sm": 0.0, "Gd": 0.04}, "threshold_shift_V": -0.201, "largest_force_left_eV_per_angstrom": 0.074, "dopants": {"Gd": {"effective_coordination_number": 5.49, "oxygen_bond_angstrom": 2.311, "share_of_its_oxygens_on_Si": 0.08, "share_of_its_oxygens_on_Hf": 0.92}, "Sm": {"effective_coordination_number": 4.9, "oxygen_bond_angstrom": 2.32, "share_of_its_oxygens_on_Si": 0.62, "share_of_its_oxygens_on_Hf": 0.5}}, "Si_O_Si_bridges": 46, "oxygens_on_one_Si": 5, "O_O_bonds": 0}, "structure_from_the_learned_potentials": {"cell_angstrom": [10.5, 10.5, 28.0], "elements": "O O O Si O O Si Si O O O O O O Si O O Si Si O O O Si O O Si Si Si Si O O O Si Si O O O O O O O O O Si O Si O O O O O O Si Si Si O Si O Si O Si O O Si O Si Si O O O O O O O Hf Hf O O O Hf O O O Hf O Hf Hf O O O O Hf O Hf O O Hf O Hf O Hf O O Hf O Hf O O O O O O Hf O O O O Hf Hf Hf O O O O O Hf O Hf O O O Hf Hf Hf O O Hf O Hf O O O O O O O Sm O Gd Sm O O Gd O", "tags": "0101010001001100011110011111000000101000011100110011001110000000111100112121111221111222211111112111122221221222211122112221111212112112212211211111111111", "positions_angstrom": [[1.491, 1.993, 8.713], [2.368, 4.031, 10.238], [9.067, 2.102, 5.208], [4.903, 9.618, 12.745], [9.126, 8.83, 7.365], [3.392, 5.676, 11.75], [10.117, 4.784, 8.089], [3.852, 3.66, 6.376], [1.049, 8.034, 7.432], [5.127, 8.65, 9.878], [8.272, 7.332, 5.365], [5.706, 0.946, 7.934], [7.423, 2.043, 9.762], [0.367, 10.13, 8.816], [5.2, 6.271, 6.991], [8.322, 10.027, 5.17], [3.523, 3.583, 7.936], [0.709, 0.932, 9.647], [2.414, 4.318, 11.877], [0.718, 4.653, 12.021], [7.531, 7.631, 10.394], [2.605, 4.09, 5.464], [10.39, 8.672, 8.368], [1.677, 0.477, 10.926], [9.163, 6.108, 11.423], [8.53, 1.991, 10.985], [6.589, 8.906, 10.415], [9.8, 4.679, 11.187], [1.323, 4.971, 5.839], [8.034, 4.657, 5.561], [4.728, 7.453, 5.985], [4.507, 6.543, 8.438], [7.152, 0.854, 8.686], [3.943, 8.838, 6.281], [2.825, 7.748, 10.319], [4.949, 4.838, 6.287], [10.167, 4.586, 9.636], [9.481, 3.463, 7.385], [6.614, 1.457, 5.489], [8.233, 0.871, 7.466], [0.058, 4.29, 5.099], [7.319, 10.003, 9.521], [2.752, 2.595, 12.24], [3.928, 7.912, 9.111], [1.112, 4.947, 7.467], [1.286, 8.006, 5.819], [9.937, 1.634, 10.263], [3.731, 1.851, 9.951], [4.82, 10.1, 5.854], [6.773, 6.34, 7.252], [8.78, 3.499, 11.59], [10.097, 7.783, 9.665], [9.26, 3.594, 5.768], [5.319, 1.043, 6.344], [2.769, 2.92, 9.16], [4.044, 8.237, 12.679], [3.067, 1.273, 11.299], [9.29, 6.03, 7.45], [9.034, 8.709, 5.74], [0.013, 8.662, 5.091], [8.076, 6.075, 6.368], [2.578, 8.879, 5.431], [1.52, 6.485, 5.342], [8.101, 0.973, 5.844], [6.346, 9.34, 11.985], [2.995, 7.226, 11.895], [9.068, 7.617, 10.917], [1.65, 7.324, 12.859], [3.565, 8.89, 7.86], [4.25, 2.17, 5.948], [4.059, 0.261, 11.998], [8.212, 0.912, 12.087], [6.918, 5.358, 22.203], [0.223, 3.574, 14.612], [4.206, 5.596, 22.302], [0.85, 5.569, 17.866], [4.404, 8.652, 17.399], [2.02, 0.494, 18.671], [2.659, 5.262, 16.934], [4.322, 1.693, 22.342], [8.23, 0.244, 22.344], [2.079, 3.458, 18.767], [7.404, 4.035, 19.157], [8.829, 7.534, 18.905], [7.929, 1.718, 14.577], [6.987, 7.286, 21.516], [1.424, 3.552, 20.733], [5.284, 7.308, 22.735], [0.004, 3.476, 22.322], [6.076, 0.084, 18.848], [8.874, 6.258, 17.341], [2.024, 2.477, 14.349], [9.52, 6.2, 13.867], [6.439, 8.586, 16.892], [8.298, 1.229, 19.866], [1.844, 2.236, 16.369], [9.58, 9.066, 22.138], [0.574, 6.45, 15.95], [3.499, 3.377, 17.024], [10.275, 3.814, 17.449], [7.825, 0.805, 17.878], [8.046, 8.044, 22.909], [8.333, 6.168, 20.371], [9.196, 5.095, 21.896], [5.713, 1.942, 20.909], [0.714, 2.013, 17.972], [2.736, 2.102, 21.26], [4.916, 5.383, 20.488], [8.246, 9.081, 17.73], [2.352, 5.008, 21.739], [3.0, 10.485, 22.502], [8.505, 8.999, 20.427], [6.408, 3.864, 20.754], [7.932, 4.584, 15.604], [3.428, 9.604, 20.178], [2.349, 6.265, 19.304], [10.279, 6.755, 22.382], [4.195, 8.922, 21.972], [9.09, 7.211, 15.426], [4.061, 10.372, 18.386], [4.653, 3.643, 22.817], [5.514, 0.003, 22.462], [8.041, 3.283, 21.801], [9.617, 1.263, 17.004], [0.224, 7.328, 18.909], [7.158, 4.884, 17.423], [3.949, 2.856, 15.098], [9.407, 1.787, 21.679], [6.467, 6.842, 18.056], [0.228, 0.338, 22.289], [5.149, 4.54, 17.407], [9.02, 2.954, 15.668], [6.85, 0.103, 20.836], [0.827, 5.547, 14.148], [6.743, 10.48, 16.303], [2.899, 7.336, 22.198], [1.709, 0.206, 20.768], [7.141, 7.794, 15.266], [1.316, 6.813, 20.99], [5.82, 8.757, 20.569], [0.326, 1.826, 20.126], [0.101, 5.053, 20.267], [0.858, 8.782, 21.105], [4.404, 1.568, 17.39], [7.264, 2.547, 17.026], [9.654, 9.018, 14.708], [7.844, 10.111, 13.713], [5.461, 10.266, 14.103], [4.196, 6.374, 18.307], [0.633, 9.348, 13.139], [1.505, 0.678, 13.829], [9.344, 8.779, 11.998], [5.818, 1.697, 15.397], [2.454, 4.455, 13.604]]}, "structure_after_r2SCAN": {"cell_angstrom": [10.5, 10.5, 28.0], "elements": "O O O Si O O Si Si O O O O O O Si O O Si Si O O O Si O O Si Si Si Si O O O Si Si O O O O O O O O O Si O Si O O O O O O Si Si Si O Si O Si O Si O O Si O Si Si O O O O O O O Hf Hf O O O Hf O O O Hf O Hf Hf O O O O Hf O Hf O O Hf O Hf O Hf O O Hf O Hf O O O O O O Hf O O O O Hf Hf Hf O O O O O Hf O Hf O O O Hf Hf Hf O O Hf O Hf O O O O O O O Sm O Gd Sm O O Gd O", "tags": "0101010001001100011110011111000000101000011100110011001110000000111100112121111221111222211111112111122221221222211122112221111212112112212211211111111111", "positions_angstrom": [[1.491, 1.993, 8.713], [2.406, 3.972, 10.286], [9.067, 2.102, 5.208], [4.943, 9.577, 12.77], [9.126, 8.83, 7.365], [3.495, 5.579, 11.794], [10.117, 4.784, 8.089], [3.852, 3.66, 6.376], [1.049, 8.034, 7.432], [5.178, 8.626, 9.842], [8.272, 7.332, 5.365], [5.706, 0.946, 7.934], [7.408, 2.043, 9.769], [0.374, 10.129, 8.816], [5.2, 6.271, 6.991], [8.322, 10.027, 5.17], [3.523, 3.583, 7.936], [0.7, 0.933, 9.652], [2.48, 4.235, 11.928], [0.768, 4.549, 12.07], [7.586, 7.616, 10.422], [2.605, 4.09, 5.464], [10.39, 8.672, 8.368], [1.669, 0.493, 10.938], [9.299, 6.125, 11.49], [8.516, 2.001, 10.997], [6.628, 8.886, 10.408], [9.862, 4.667, 11.21], [1.323, 4.971, 5.839], [8.034, 4.657, 5.561], [4.728, 7.453, 5.985], [4.507, 6.543, 8.438], [7.152, 0.854, 8.686], [3.943, 8.838, 6.281], [2.895, 7.693, 10.371], [4.949, 4.838, 6.287], [10.186, 4.611, 9.644], [9.481, 3.463, 7.385], [6.614, 1.457, 5.489], [8.233, 0.871, 7.466], [0.058, 4.29, 5.099], [7.346, 9.996, 9.516], [2.834, 2.534, 12.298], [3.943, 7.91, 9.116], [1.112, 4.947, 7.467], [1.286, 8.006, 5.819], [9.912, 1.614, 10.259], [3.744, 1.805, 9.955], [4.82, 10.1, 5.854], [6.773, 6.34, 7.252], [8.796, 3.516, 11.578], [10.118, 7.792, 9.676], [9.26, 3.594, 5.768], [5.319, 1.043, 6.344], [2.79, 2.894, 9.167], [4.1, 8.174, 12.727], [3.09, 1.229, 11.314], [9.29, 6.03, 7.45], [9.034, 8.709, 5.74], [0.013, 8.662, 5.091], [8.076, 6.075, 6.368], [2.578, 8.879, 5.431], [1.52, 6.485, 5.342], [8.101, 0.973, 5.844], [6.364, 9.305, 11.976], [3.081, 7.126, 11.934], [9.124, 7.615, 10.951], [1.744, 7.165, 12.912], [3.565, 8.89, 7.86], [4.25, 2.17, 5.948], [4.046, 0.166, 11.999], [8.168, 0.963, 12.13], [7.066, 5.236, 22.367], [0.341, 3.469, 14.745], [4.354, 5.473, 22.467], [0.932, 5.47, 18.003], [4.556, 8.571, 17.589], [2.169, 0.384, 18.837], [2.754, 5.162, 17.106], [4.47, 1.57, 22.506], [8.378, 0.121, 22.509], [2.227, 3.319, 18.934], [7.51, 3.944, 19.311], [8.915, 7.414, 19.057], [8.144, 1.59, 14.764], [7.135, 7.163, 21.681], [1.572, 3.429, 20.898], [5.432, 7.186, 22.9], [0.152, 3.353, 22.486], [6.197, 0.004, 19.038], [9.026, 6.131, 17.495], [2.157, 2.425, 14.472], [9.579, 6.062, 13.962], [6.568, 8.489, 17.043], [8.438, 1.098, 20.022], [1.946, 2.16, 16.502], [9.728, 8.944, 22.302], [0.664, 6.283, 16.03], [3.602, 3.288, 17.175], [10.419, 3.696, 17.612], [7.952, 0.687, 18.048], [8.194, 7.921, 23.074], [8.481, 6.046, 20.536], [9.344, 4.973, 22.061], [5.861, 1.82, 21.074], [0.879, 1.89, 18.143], [2.884, 1.98, 21.425], [5.064, 5.26, 20.652], [8.337, 9.001, 17.917], [2.5, 4.886, 21.904], [3.149, 10.362, 22.666], [8.653, 8.877, 20.592], [6.556, 3.742, 20.919], [8.094, 4.46, 15.77], [3.59, 9.517, 20.345], [2.442, 6.145, 19.466], [10.427, 6.633, 22.547], [4.343, 8.8, 22.136], [9.194, 7.039, 15.548], [4.213, 10.289, 18.557], [4.801, 3.52, 22.981], [5.662, -0.119, 22.627], [8.189, 3.16, 21.965], [9.756, 1.151, 17.22], [0.307, 7.205, 19.041], [7.283, 4.76, 17.57], [4.04, 2.809, 15.245], [9.555, 1.665, 21.843], [6.655, 6.741, 18.211], [0.376, 0.215, 22.454], [5.277, 4.443, 17.519], [9.19, 2.832, 15.869], [6.998, -0.02, 21.001], [0.883, 5.415, 14.217], [6.794, 10.39, 16.485], [3.047, 7.213, 22.362], [1.857, 0.084, 20.933], [7.265, 7.688, 15.433], [1.464, 6.691, 21.155], [5.969, 8.634, 20.733], [0.474, 1.712, 20.295], [0.244, 4.923, 20.444], [1.006, 8.66, 21.27], [4.512, 1.494, 17.549], [7.434, 2.45, 17.197], [9.784, 8.827, 14.827], [7.944, 10.006, 13.753], [5.512, 10.223, 14.131], [4.316, 6.292, 18.466], [0.791, 9.244, 13.244], [1.667, 0.638, 13.939], [9.392, 8.768, 12.053], [5.963, 1.655, 15.534], [2.525, 4.377, 13.663]]}, "notes_on_the_results": {"known_limit": "Where our DFT code holds a lanthanide's 4f shell in the core, it uses pslibrary's PAW files with an added f projector. That projector was set by agreement with VASP, so a repeat in VASP isn't wholly independent. "}, "run_times": ["melt and quench of 2 cells with the learned potential PET-MAD, 64 runs (154 atoms): 2,703 to 4,880 s each on 4 vCPUs (AMD EPYC).", "r²SCAN relaxation in VASP, 128 runs (154 atoms): 825 to 3,685 s each on 16 vCPUs (AMD EPYC, Intel Xeon).", "HSE06 single point in VASP, 4 runs (154 atoms): 1,452 to 1,565 s each on 16 vCPUs (AMD EPYC)."]}